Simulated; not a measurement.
{"formula": "Sc2Ni9Sn", "space_group": "P4/mmm", "property": "magnetic moments under pressure", "method": {"name": "r²SCAN, from cells of slightly less and more volume with the shape and atoms relaxed, at 0 K", "program": "dft", "known_error": "In our tests of r²SCAN on three strongly magnetic metals, the net moment's fall with pressure was within 12% of the measured one in two of them, but three times too small in YFe₂, and in 29 crystals whose d ln m/d ln V was 1 or more, another meta-GGA found no magnetic order in half, and typically differed by a factor of two in the rest."}, "notes": ["The values leave out spin–orbit coupling."], "caution": "The crystal's structure or ground state is in some doubt; see the notes after the results.", "values": {"log_moment_slope_with_log_volume": 1.59, "hydrostatic_bulk_modulus_GPa": 169}, "structure": {"cell": {"a": 3.688, "c": 10.982}, "sites": [["Sc", "2g", 0, 0, 0.3341], ["Ni", "1c", 0.5, 0.5, 0], ["Ni", "2e", 0, 0.5, 0.5], ["Ni", "2h", 0.5, 0.5, 0.3314], ["Ni", "4i", 0, 0.5, 0.1667], ["Sn", "1a", 0, 0, 0]], "relaxed_in": "r²SCAN", "starting_structure": "a calculated one from the Alexandria database"}, "ground_state": {"method": "r²SCAN", "program": "dft", "energy_above_hull_meV_per_atom": 41, "magnetic_order": "ferromagnetic", "kind_of_order_is_decided_in_this_method": false}, "notes_on_the_results": {"notes": ["With 2% less and more volume (steps of 0.02 in ln V), and the shape and atoms relaxed, in the same magnetic order, the pressure changes by +3.54 and −3.23 GPa, which is a bulk modulus of 169 GPa. Each 1% of volume changes a by 0.33% and c by 0.34%.", "The integral of the spin density's size, which is 0.23 μB per atom, changes by −3.08% when squeezed and by +3.29% when stretched, so d ln m/d ln V is 1.59. The net moment changes by −0.024 and +0.026 μB per formula unit.", "The remaining notes are on the crystal's structure and ground state.", "The magnetic order is undecided, since the lowest states are too close to rank with confidence. DFT often gives a metal weak moments that the real one lacks, so this one's may not be real."]}, "run_times": {"this_property": ["r²SCAN relaxation in a fixed cell, 7 runs (12 atoms, 588 k-points, spin-polarised): from 33 s (1 step) to 83 s (4 steps) on 16 vCPUs (Intel Xeon), summing to 5.7 min."]}}